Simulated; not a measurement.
{"formula": "NdNiSb2", "space_group": "P4/nmm", "property": "electric field gradients and quadrupole couplings", "method": {"name": "r²SCAN", "program": "our DFT code", "known_error": "In our tests on 74 crystals, 83 quadrupole couplings of various elements lay typically 10% from the measured ones, and within 25% four times in five, though small ones can be far off."}, "notes": ["The gradients are for atoms at rest. Vzz is the tensor's principal value of largest size. A coupling is the size of eQVzz/h, for the isotope's tabulated quadrupole moment Q (Stone, IAEA, INDC(NDS)-0833, 2021). A site's number counts its element's sites in the structure's order.", "Spin–orbit coupling is left out, which can move the gradients at and beside Sb. In our tests it moved some heavy elements' by next to nothing, and Bi's in Bi₂Se₃ by over half.", "The gradient at Ni is less sure than the known error says. In our repeats of gradients over 0.3 × 10²¹ V/m² that passed our other checks, our DFT code's and VASP's sizes differed by over a quarter at 17 of 48 sites of Ni and 12 of 44 of Ir, against 4% of all others.", "In our tests on five metals of lanthanides with 4f in the core, each relaxed in both codes, our DFT code's and VASP's gradients at atoms other than the lanthanide and Pt differed by up to a quarter, and small ones and their asymmetries by more.", "Any hyperfine field from the 4f moments of Nd is left out.", "The remaining notes are on the crystal's structure and ground state.", "Nd is calculated as trivalent, with its 4f electrons held in the core, so their moment and levels are left out. Its PAW file is pslibrary's, regenerated with an added f projector that was set by agreement with VASP.", "The ground state's values with spin–orbit coupling are our DFT code's without it, plus the changes that VASP finds in r²SCAN, since our DFT code can't add it with our PAW files that hold 4f electrons in the core."], "caution": "Some of these results are doubtful; see the notes after them.", "structure": {"origin_choice": 2, "cell": {"a": 4.384, "c": 9.819}, "sites": [["Nd", "2c", 0.25, 0.25, 0.2423], ["Ni", "2a", 0.75, 0.25, 0], ["Sb", "2b", 0.75, 0.25, 0.5], ["Sb", "2c", 0.25, 0.25, 0.8712]], "relaxed_in": "r²SCAN", "starting_structure": "a calculated one from the Materials Project"}, "values": {"sites": {"Nd": {"Vzz_1e21_V_per_m2": null}, "Ni": {"Vzz_1e21_V_per_m2": 0.72, "asymmetry": 0.0, "isotope": "61Ni", "quadrupole_coupling_size_MHz": 2.82, "highest_NQR_line_MHz": 1.41}, "Sb1": {"Vzz_1e21_V_per_m2": -36.6, "asymmetry": 0.0, "Vzz_axis": "along c", "isotope": "121Sb", "quadrupole_coupling_size_MHz": 481, "highest_NQR_line_MHz": 144}, "Sb2": {"Vzz_1e21_V_per_m2": 4.32, "asymmetry": 0.0, "Vzz_axis": "along c", "isotope": "121Sb", "quadrupole_coupling_size_MHz": 56.7, "highest_NQR_line_MHz": 17.0}}}, "ground_state": {"method": "r²SCAN", "program": "our DFT code", "energy_above_hull_meV_per_atom": 44, "magnetic_order_without_4f_moments": "none"}, "notes_on_the_results": {"notes": ["In 10²¹ V/m², Vzz comes out as −3.13 (asymmetry 0.00) at Nd. That isn't given as a value, since the 4f electrons are frozen as a round shell, which leaves out their own gradient.", "By Löwdin's projections, Sb1's p orbital along the axis of Vzz holds 1.39 electrons, and the two across it 1.01 each on average; Sb2's p orbital along the axis of Vzz holds 1.25 electrons, and the two across it 1.26 each on average. These counts move charge from anions to cations, so they compare only between sites with like neighbours, and to about 0.03 electron. In our tests such counts followed large changes of a gradient, but not always those of about 10%.", "At Ni, a coarser mesh of k-points may change the gradient by up to a quarter, or by 0.04 × 10²¹ V/m² where it is small."]}, "run_times": {"this_property": ["Our DFT code, r²SCAN single point with electric field gradients (8 atoms, 2,028 k-points): 13 s on 16 vCPUs (AMD EPYC).", "Our DFT code, r²SCAN single point with electric field gradients (8 atoms, 968 k-points): 34 s on 4 vCPUs (AMD EPYC).", "Our DFT code, r²SCAN single point (8 atoms, 486 k-points): 26 s on 4 vCPUs (AMD EPYC).", "Together these used 7.5 vCPU-minutes."]}}